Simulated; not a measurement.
{"formula": "CaAu3Ga", "space_group": "Pa-3", "property": "surface energy and work function", "of": {"face": "(1 0 0)", "termination": "Au, with CaGa at 0.39 Å beneath it as cut"}, "method": {"name": "r²SCAN on a slab", "program": "dft", "known_error": "In our r²SCAN tests, work functions were 0.2 eV too low on average and up to 0.7 (37 faces of 16 crystals), and five elements' mean surface energies within 21% of measurement; compounds' are untested."}, "notes": ["The surface stress is rough: in our test on one face of a metal, it went from 0.8 to 1.9 N/m with the mesh and the thickness.", "The cut breaks 18.9 Ca–Au (3.12 to 3.46 Å), 9.5 Au–Au (2.84 to 3.04 Å), 4.7 Au–Ga (2.58 Å), 4.7 Ca–Ga (3.27 Å) and 2.4 Ca–Ca (3.52 Å) bonds per nm², for the two new faces together.", "The slab is bare and stoichiometric. A learned potential (PET-OMat) chose its cut and starting positions, from which r²SCAN relaxed it. A reconstruction may have been missed, and no other thickness was tried.", "The values leave out spin–orbit coupling."], "structure": {"cell": {"a": 9.196}, "sites": [["Ca", "8c", 0.1104, 0.1104, 0.1104], ["Au", "24d", 0.071, 0.7369, 0.1327], ["Ga", "8c", 0.384, 0.384, 0.384]], "relaxed_in": "r²SCAN", "starting_structure": "a measured one from the Crystallography Open Database", "slab": {"atoms": 80, "thickness_A": 18.4, "surface_cell": {"a": 9.2, "b": 9.2, "gamma": 90.0}}}, "values": {"surface_energy_J_per_m2": 0.88, "work_function_eV": 3.69, "tensile_surface_stress_averaged_over_directions_N_per_m": 1.6, "outer_atoms_move_out_from_slab_middle_A": {"Au": -0.2}}, "ground_state": {"method": "r²SCAN", "program": "dft", "energy_above_hull_meV_per_atom": 0, "magnetic_order": "none"}, "run_times": {"this_property": ["The learned potential PET-OMat, first guess at the structure, which DFT may not use (40 atoms): 13 s on 4 vCPUs (AMD EPYC).", "The learned potential PET-OMat, screening and relaxations of candidate slabs, 4 runs: from 79 s (at most 112 atoms, 1 face) to 3.7 min (at most 125 atoms, 3 faces) on 16 vCPUs (AMD EPYC), summing to 9.4 min.", "r²SCAN relaxation in a fixed cell, 5 runs (80 atoms, cell with vacuum): from 8.8 min (9 k-points, 5 steps) to 60 min (12 k-points, 5 steps) on 16 vCPUs, summing to 2.7 h.", "r²SCAN single point, 5 runs: from 2.3 min (40 atoms, 300 k-points) to 6.8 min (80 atoms, 36 k-points, cell with vacuum) on 16 vCPUs, summing to 22 min.", "r²SCAN single point, 3 runs: from 2.2 min (40 atoms, 325 k-points) to 21 min (80 atoms, 30 k-points, cell with vacuum) on 32 vCPUs, summing to 28 min.", "Together these used 66 vCPU-hours.", "These runs were for 5 cuts of its faces together."]}}